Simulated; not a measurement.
{"material": "amorphous Si₆₁La₃₉ oxide", "nominal_atomic_percent": {"La": 13.9, "O": 64.35, "Si": 21.75}, "how_its_cells_were_made": "The learned potential PET-MAD-S 1.6 cooled 6 melts of about 101 atoms (starting temperature 3700 to 4300 K) at 81 to 96 K/ps, with its pressure corrected to DFT's, to 45% of their starting temperature, and then to 300 K in a few ps. VASP, in r²SCAN+rVV10 without spin, then relaxed each glass's atoms and volume at 0 K. Springs kept the hot anions from pairing. So fast a quench leaves more disorder than a real glass has, and the composition may really crystallise or unmix.", "cells": 6, "density": {"method": "The volume that VASP's r²SCAN+rVV10 gave after the learned potential's quench.", "known_error": "It was 4% from the measured density (root mean square) in 45 oxide glasses and dense films.", "g_per_cm3": 4.18}, "thermal_conductivity": {"method": "Calculated by the harmonic theory of Allen and Feldman, in r²SCAN+rVV10 without spin, by our plane-wave PAW DFT code. That relaxed each cell's atoms again at its volume, to 0.003 eV/Å, and found its force constants by perturbation theory, at 500 eV and Γ. They were interpolated to 4×4×4 wavevectors, with the long-ranged forces of the Born charges. A mode's diffusivity sums its couplings to the others by the heat flux, and we gave that sum's delta function a Gaussian's standard deviation of 1.2 meV, which is four spacings of the lower half of the modes. The modes have Bose–Einstein statistics, and the structure is frozen at every temperature. Anharmonicity, the long free paths of sound waves, any electrons' heat and a film's interfaces are left out.", "known_error": "It usually reads low, and it failed its check on films. For about 55 bulk oxide glasses at room temperature, it gave a median 0.8 of the measured value, and 0.65 to 1.1 for eight in ten. About a quarter of those were measured as diffusivities, which we multiplied by our own heat capacities. For 19 oxide and nitride films the median was 0.8 too, but that range was 0.5 to 1.6, and it predicted the changes between one laboratory's films no better than assuming none. In–Zn and In–Ga–Zn oxides read 0.45 to 0.75, and no oxide of Hf or Zr could be checked. Other temperatures are nearly unchecked, and the cold values can be much lower still, as Si₃N₄'s was at 100 K.", "numerical_tests": "In tests on three to fourteen oxide cells each, other k-points, a higher cutoff or HSE06 moved the value at 300 K by under 2%. Twice the atoms moved Al₂O₃'s by 2%, and SiO₂'s by −1 ± 8%. VASP's force constants, with our own sum, agreed within 3% in two cells.", "cautions": ["Some of these results are doubtful; see the notes after them."], "at_300_k_w_per_m_k": 0.645, "its_standard_error_over_the_cells": 0.02, "by_cell_at_300_k_w_per_m_k": {"1": 0.698, "2": 0.682, "3": 0.656, "4": 0.623, "5": 0.57, "6": 0.639}, "thermal_diffusivity_at_300_k_mm2_per_s": 0.326, "by_temperature_w_per_m_k": {"100 K": 0.36, "150 K": 0.473, "200 K": 0.55, "250 K": 0.604, "300 K": 0.645, "400 K": 0.699, "500 K": 0.733, "600 K": 0.755}, "notes_on_the_results": {"cautions": ["In cells 2 and 4, some interpolated modes away from Γ are imaginary, and are left out."]}}, "minimum_thermal_conductivity": {"method": "Cahill and Pohl's formula, for comparison, with the speeds of sound from Voigt's averages of VASP's r²SCAN+rVV10 elastic constants. For those a learned potential proposed how the ions follow a strain.", "known_error": "For about 75 oxides and nitrides, the value at 300 K was a median 1.0 times the measured one, and 0.7 to 1.6 for eight in ten. Such cells' Young's moduli average about a fifth under the measured ones, so the speeds are probably a tenth low.", "longitudinal_and_transverse_speeds_km_per_s": [4.93, 2.7], "at_300_k_w_per_m_k": 0.89, "at_high_temperature_w_per_m_k": 0.98}, "thermodynamics": {"method": "Our harmonic sums over the same r²SCAN+rVV10 modes of our DFT code, at constant volume.", "known_error": "They weren't checked against measurements. They leave out anharmonicity, expansion, the glass transition and the configurational entropy.", "heat_capacity_j_per_g_k": {"100 K": 0.205, "150 K": 0.297, "200 K": 0.369, "250 K": 0.427, "300 K": 0.473, "400 K": 0.54, "500 K": 0.584, "600 K": 0.613}, "vibrational_entropy_at_300_k_j_per_k_and_mole_of_atoms": 18.4, "zero_point_energy_mev_per_atom": 85.2}, "vibrations": {"method": "Our sums over the same harmonic r²SCAN+rVV10 modes and Allen–Feldman diffusivities of our DFT code, with the cells pooled. A participation ratio is 1 where all atoms share a mode's energy equally.", "known_error": "They weren't checked against measurements. In four cells of various glasses, VASP's wavenumbers agreed within about 5 cm⁻¹ (root mean square). So small a cell describes the lowest band poorly, and overstates a localised mode's participation ratio.", "columns": ["per cent of the modes", "their mean diffusivity in mm²/s", "per cent of the conductivity at 300 K", "their mean participation ratio at Γ", "per cent of the infrared intensity at Γ, by the Born charges of every cell"], "by_wavenumber_per_cm": {"0 to 100": [9.9, 0.587, 26.1, 0.2, 1.2], "100 to 200": [17.3, 0.381, 28.7, 0.36, 7.2], "200 to 300": [13.9, 0.285, 15.9, 0.4, 7.7], "300 to 400": [11.5, 0.266, 11.1, 0.36, 5.7], "400 to 500": [12.0, 0.282, 10.6, 0.41, 11.7], "500 to 600": [6.8, 0.189, 3.5, 0.34, 3.9], "600 to 700": [3.6, 0.091, 0.7, 0.21, 2.8], "700 to 800": [3.8, 0.089, 0.6, 0.17, 3.5], "800 to 900": [4.1, 0.057, 0.3, 0.08, 10.5], "900 to 1000": [8.6, 0.146, 1.2, 0.15, 24.8], "1000 to 1100": [6.7, 0.212, 1.1, 0.16, 16.6], "1100 to 1200": [1.9, 0.167, 0.2, 0.07, 4.6]}}, "dielectric_response": {"method": "Perturbation theory in r²SCAN+rVV10 by our DFT code, on a shifted 2×2×2 mesh, with the ions' part from the harmonic modes at Γ. One soft mode can dominate that part in a cell, so these are medians over every cell.", "known_error": "These weren't themselves checked against measurements. In 356 oxide cells both constants were a median 2% above those of a method in VASP, whose static constant erred by about 25% against measured oxides. That one was 1.6 to 1.8 times too high for five of nine films with much La or Zr, and only 0.4 to 0.6 of the four highest measured constants, those of Nb₂O₅, SrTa₂O₆, LaLuO₃ and a bismuth borate.", "electronic_dielectric_constant": 3.05, "static_dielectric_constant": 12.0, "mean_born_charges_e": {"La": 4.01, "O": -1.96, "Si": 3.24}}, "run_times": ["r²SCAN+rVV10 relaxation, perturbation theory with a field and Allen–Feldman sums in our DFT code, 6 runs (101 atoms): 489 to 571 s each on 16 vCPUs (AMD EPYC)."]}